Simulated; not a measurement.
{"material": "amorphous SiO₂/largely crystalline HfO₂ with an oxide layer of 75% Ca and 25% W", "family": "dipole layers between amorphous silica and largely crystalline hafnia", "design": {"dopant": "W", "codopant": "Ca", "share": 75}, "added_cations_1e14_per_cm2": {"Ca": 5.44, "W": 1.81}, "method": "Learned potentials made this structure. NEP89 quenched the two films, and PET-MAD relaxed them, and then, with every mass set to 25 u, melted the middle of the stack at 5000 K, held it at 3200 K for 4.5 ps, cooled it to 1400 K in 9 ps and then to 100 K, and relaxed it. r²SCAN at 500 eV (PAW, Γ point, dipole correction) then relaxed it for up to 12 steps, towards 0.12 eV/Å. Atoms tagged 0 stayed where the potentials put them, and those tagged 2 moved as one body. The undoped stacks' and crystalline oxides' values were calculated beforehand in the DFT code, with the same PAW files. A threshold shift is the vacuum step of a blank, which is the same stack with a layer of HfO₂, less this stack's.", "check_against_measurements": "This method missed its check: for six elements, differences between mean shifts were 0.32 V off, where 0.25 was allowed and predicting no change gives 0.44. That supports a large change's direction, and not its size. The other quantities are unchecked. No measured shift was compared for Ca. No measured shift was compared for W.", "limits": "There is no silicon channel, gate metal or fixed charge, and the layer was put at the interface by hand. The potentials have no explicit long-range electrostatics. PET-MAD's energies favour large dipoles more than r²SCAN's do, so it probably exaggerates differences between layers. The slab's free faces can set its gap. The melt's height is fixed by an assumed volume for each oxide, which the added thickness mostly repeats.", "note": "This is one small glass. Its step scatters from glass to glass by 0.6 to 1.2 V, depending on the layer, so only the mean of many is a prediction. A state's shares are as the DFT code divides it among the atoms, and another division would give other shares.", "zero_of_the_shifts": "The blank only adds HfO₂ to HfO₂, which should shift nothing, yet its vacuum step lies 0.26 ± 0.05 V from that of the stack with no layer, for an unknown cause. So the zero of these shifts is unsure by about that much, and those from the blank were mostly more negative than the measured ones.", "threshold_shift_of_all_cells_V": {"mean": -0.67, "standard_error": 0.084, "cells": 128, "mean_from_the_stack_with_no_layer": -0.406}, "r2SCAN": {"vacuum_step_hafnia_less_silica_eV": -0.94, "slab_gap_eV": 3.678, "highest_filled_state_shares": {"Si": 0.0, "O": 0.95, "Hf": 0.05, "Ca": 0.0, "W": 0.0}, "lowest_empty_state_shares": {"Si": 0.01, "O": 0.38, "Hf": 0.07, "Ca": 0.0, "W": 0.54}, "threshold_shift_V": -0.892, "largest_force_left_eV_per_angstrom": 0.108, "dopants": {"Ca": {"effective_coordination_number": 5.04, "oxygen_bond_angstrom": 2.353, "share_of_its_oxygens_on_Si": 0.57, "share_of_its_oxygens_on_Hf": 0.48}, "W": {"effective_coordination_number": 4.35, "oxygen_bond_angstrom": 1.821, "share_of_its_oxygens_on_Si": 0.22, "share_of_its_oxygens_on_Hf": 0.44}}, "Si_O_Si_bridges": 42, "oxygens_on_one_Si": 12, "O_O_bonds": 0}, "structure_from_the_learned_potentials": {"cell_angstrom": [10.5, 10.5, 29.0], "elements": "Si O O O O Si O Si O O O O O O O O Si O O O O Si Si O Si Si Si Si O O O O O O O O O Si O O O Si Si O O O Si O Si Si Si Si O O Si O O O O O O O Si Si O O Si Si O Si O O Hf O O O Hf O O Hf O Hf Hf Hf O O O Hf Hf Hf O O O O O O O O O O O Hf O Hf Hf O O O Hf Hf O Hf O Hf O O O O O Hf Hf O O O O O Hf O O O O Hf Hf O Hf O O O O O O O Hf Hf O Ca O Ca O O O Ca Ca W Ca W O O O O Ca O O O", "tags": "11111001100110100000000001110111011111111100100110011011011010110000000121211111112121121212121212212222112111111121222221222111221221112222122211111111111111111111", "positions_angstrom": [[1.456, 9.652, 11.213], [9.916, 7.879, 15.415], [8.059, 9.518, 12.749], [1.769, 8.052, 11.184], [4.187, 0.229, 10.218], [8.188, 0.898, 6.675], [1.486, 5.811, 5.026], [4.055, 0.606, 11.79], [10.202, 6.607, 11.784], [5.612, 6.841, 7.023], [10.018, 4.666, 8.286], [8.078, 3.112, 9.587], [9.836, 4.551, 13.363], [2.063, 1.444, 7.646], [8.821, 9.015, 10.156], [3.98, 1.221, 5.698], [5.26, 0.381, 6.268], [0.76, 6.857, 7.342], [5.217, 0.581, 7.869], [10.128, 4.132, 5.779], [8.543, 2.496, 7.002], [6.962, 6.324, 7.821], [1.515, 7.2, 5.935], [6.756, 0.891, 5.863], [4.861, 9.972, 8.977], [1.205, 6.514, 11.145], [9.197, 2.13, 10.244], [9.631, 7.024, 16.744], [9.312, 0.175, 5.701], [4.092, 2.221, 12.015], [8.158, 5.077, 11.228], [2.007, 5.545, 12.158], [3.102, 7.544, 6.149], [0.025, 9.952, 11.876], [5.903, 3.681, 10.906], [2.572, 10.388, 12.154], [6.257, 9.383, 9.58], [10.118, 2.942, 13.033], [1.6, 10.315, 9.769], [10.282, 1.603, 9.149], [6.612, 5.43, 9.136], [5.185, 3.418, 12.338], [1.259, 4.335, 5.74], [4.125, 8.691, 8.284], [1.364, 5.865, 9.674], [7.865, 5.227, 6.956], [2.407, 1.551, 6.016], [8.072, 6.342, 13.512], [9.008, 5.686, 12.433], [0.943, 5.465, 8.163], [9.067, 4.085, 7.035], [7.732, 9.148, 8.97], [6.215, 3.054, 13.499], [0.387, 9.993, 7.565], [8.932, 9.911, 11.503], [9.077, 2.058, 13.905], [1.448, 0.438, 5.32], [8.43, 0.915, 11.018], [2.519, 4.406, 14.486], [7.754, 7.709, 8.254], [10.002, 2.886, 11.418], [8.077, 10.421, 8.02], [7.177, 4.341, 10.196], [3.13, 5.453, 13.358], [0.643, 8.482, 5.383], [5.111, 9.277, 5.944], [0.287, 9.986, 5.942], [4.492, 8.036, 6.827], [2.027, 2.975, 5.282], [0.948, 0.635, 8.567], [1.867, 4.512, 7.243], [1.104, 0.814, 18.303], [8.506, 9.717, 22.435], [8.925, 4.465, 18.557], [4.625, 9.71, 23.921], [6.35, 1.192, 18.239], [10.104, 0.924, 19.816], [3.566, 6.006, 16.912], [1.566, 4.402, 18.582], [2.079, 6.377, 18.432], [6.132, 7.588, 17.887], [4.961, 7.965, 19.892], [0.671, 0.956, 23.532], [2.297, 9.746, 18.858], [7.391, 0.968, 22.152], [6.119, 6.265, 20.1], [8.264, 6.128, 16.542], [5.923, 0.963, 23.546], [7.632, 6.066, 18.623], [3.263, 6.202, 22.441], [3.53, 6.058, 20.078], [1.816, 9.704, 23.96], [6.277, 4.513, 18.25], [4.625, 6.205, 23.923], [2.896, 2.974, 16.69], [1.818, 6.201, 23.96], [3.582, 2.901, 20.119], [7.07, 6.217, 23.974], [1.82, 2.702, 23.959], [0.808, 2.594, 20.088], [4.675, 4.461, 21.958], [0.673, 7.954, 23.537], [4.671, 0.958, 21.96], [0.672, 4.454, 23.536], [2.277, 2.48, 18.598], [3.616, 0.841, 18.476], [4.628, 2.713, 23.915], [9.011, 1.205, 18.051], [7.534, 2.777, 18.567], [10.155, 8.076, 19.883], [8.747, 6.378, 20.31], [5.119, 0.942, 19.795], [9.023, 7.808, 18.108], [10.394, 4.423, 19.894], [9.918, 0.968, 21.948], [6.117, 2.783, 20.166], [9.923, 7.962, 21.953], [4.676, 7.953, 21.963], [9.876, 9.717, 23.906], [5.922, 4.464, 23.548], [8.508, 6.217, 22.441], [1.094, 8.194, 18.326], [7.393, 7.965, 22.155], [7.071, 2.715, 23.968], [7.068, 9.715, 23.965], [6.044, 9.605, 19.806], [5.03, 4.493, 19.92], [3.575, 9.625, 20.407], [2.144, 0.954, 22.144], [9.877, 6.212, 23.914], [8.769, 2.583, 20.288], [8.506, 2.718, 22.437], [3.261, 9.704, 22.442], [8.829, 9.721, 20.184], [9.024, 1.52, 15.984], [0.865, 9.751, 20.293], [9.92, 4.465, 21.952], [2.149, 7.952, 22.151], [7.393, 4.47, 22.157], [2.145, 4.453, 22.146], [1.126, 2.576, 13.41], [9.879, 2.713, 23.908], [5.924, 7.961, 23.55], [3.261, 2.705, 22.438], [0.542, 2.109, 15.892], [3.449, 9.249, 13.985], [2.973, 1.076, 14.735], [7.53, 9.814, 18.073], [3.038, 6.922, 14.03], [0.488, 6.132, 16.932], [5.045, 10.377, 12.811], [7.187, 4.695, 14.999], [7.0, 0.898, 13.514], [2.108, 2.541, 15.096], [0.825, 6.204, 14.684], [4.793, 7.305, 16.605], [7.818, 2.956, 16.416], [3.61, 8.08, 18.357], [0.761, 6.3, 20.025], [4.476, 4.84, 12.747], [7.874, 8.275, 14.558], [4.341, 8.878, 15.95], [7.898, 10.456, 15.631], [5.831, 6.649, 15.336]]}, "structure_after_r2SCAN": {"cell_angstrom": [10.5, 10.5, 29.0], "elements": "Si O O O O Si O Si O O O O O O O O Si O O O O Si Si O Si Si Si Si O O O O O O O O O Si O O O Si Si O O O Si O Si Si Si Si O O Si O O O O O O O Si Si O O Si Si O Si O O Hf O O O Hf O O Hf O Hf Hf Hf O O O Hf Hf Hf O O O O O O O O O O O Hf O Hf Hf O O O Hf Hf O Hf O Hf O O O O O Hf Hf O O O O O Hf O O O O Hf Hf O Hf O O O O O O O Hf Hf O Ca O Ca O O O Ca Ca W Ca W O O O O Ca O O O", "tags": "11111001100110100000000001110111011111111100100110011011011010110000000121211111112121121212121212212222112111111121222221222111221221112222122211111111111111111111", "positions_angstrom": [[1.5, 9.663, 11.211], [10.128, 7.976, 15.426], [8.112, 9.544, 12.786], [1.825, 8.066, 11.155], [4.216, 0.245, 10.227], [8.188, 0.898, 6.675], [1.486, 5.811, 5.026], [4.1, 0.623, 11.805], [10.3, 6.581, 11.782], [5.612, 6.841, 7.023], [10.018, 4.666, 8.286], [8.128, 3.136, 9.608], [9.93, 4.529, 13.356], [2.063, 1.444, 7.646], [8.81, 9.015, 10.175], [3.98, 1.221, 5.698], [5.26, 0.381, 6.268], [0.76, 6.857, 7.342], [5.217, 0.581, 7.869], [10.128, 4.132, 5.779], [8.543, 2.496, 7.002], [6.962, 6.324, 7.821], [1.515, 7.2, 5.935], [6.756, 0.891, 5.863], [4.861, 9.972, 8.977], [1.294, 6.518, 11.131], [9.232, 2.134, 10.256], [9.867, 7.138, 16.773], [9.312, 0.175, 5.701], [4.156, 2.24, 12.044], [8.2, 5.099, 11.263], [2.146, 5.558, 12.107], [3.102, 7.544, 6.149], [0.06, 9.944, 11.865], [5.962, 3.69, 10.928], [2.614, 10.398, 12.157], [6.256, 9.378, 9.572], [10.215, 2.921, 13.036], [1.626, 10.332, 9.764], [10.287, 1.608, 9.135], [6.651, 5.44, 9.153], [5.268, 3.423, 12.369], [1.259, 4.335, 5.74], [4.125, 8.691, 8.284], [1.405, 5.86, 9.658], [7.865, 5.227, 6.956], [2.407, 1.551, 6.016], [8.237, 6.368, 13.561], [9.106, 5.677, 12.446], [0.943, 5.465, 8.163], [9.067, 4.085, 7.035], [7.735, 9.148, 8.975], [6.315, 3.055, 13.517], [0.387, 9.993, 7.565], [8.96, 9.921, 11.515], [9.171, 2.047, 13.915], [1.448, 0.438, 5.32], [8.462, 0.918, 11.016], [2.596, 4.416, 14.457], [7.754, 7.709, 8.254], [10.069, 2.861, 11.423], [8.077, 10.421, 8.02], [7.227, 4.361, 10.22], [3.222, 5.472, 13.348], [0.643, 8.482, 5.383], [5.111, 9.277, 5.944], [0.287, 9.986, 5.942], [4.492, 8.036, 6.827], [2.027, 2.975, 5.282], [0.948, 0.635, 8.567], [1.867, 4.512, 7.243], [1.353, 0.929, 18.334], [8.788, 9.838, 22.473], [9.188, 4.574, 18.583], [4.908, 9.831, 23.959], [6.597, 1.3, 18.289], [10.365, 1.04, 19.846], [3.808, 6.095, 16.964], [1.82, 4.518, 18.607], [2.328, 6.488, 18.467], [6.384, 7.698, 17.92], [5.224, 8.079, 19.927], [0.954, 1.076, 23.57], [2.552, 9.865, 18.9], [7.673, 1.089, 22.189], [6.395, 6.38, 20.144], [8.505, 6.234, 16.568], [6.205, 1.084, 23.583], [7.896, 6.171, 18.658], [3.546, 6.322, 22.478], [3.804, 6.195, 20.11], [2.099, 9.824, 23.997], [6.539, 4.622, 18.285], [4.908, 6.325, 23.96], [3.035, 3.009, 16.659], [2.1, 6.321, 23.997], [3.859, 3.02, 20.133], [7.353, 6.337, 24.011], [2.103, 2.822, 23.996], [1.084, 2.705, 20.123], [4.958, 4.581, 21.995], [0.956, 8.074, 23.574], [4.954, 1.079, 21.998], [0.955, 4.574, 23.573], [2.528, 2.592, 18.623], [3.87, 0.959, 18.515], [4.911, 2.833, 23.952], [9.247, 1.302, 18.076], [7.787, 2.882, 18.608], [10.425, 8.187, 19.922], [9.024, 6.489, 20.338], [5.37, 1.066, 19.835], [9.281, 7.912, 18.142], [10.655, 4.53, 19.926], [10.201, 1.088, 21.986], [6.397, 2.91, 20.213], [10.205, 8.082, 21.99], [4.958, 8.073, 22.001], [10.158, 9.837, 23.944], [6.205, 4.584, 23.585], [8.791, 6.337, 22.478], [1.352, 8.309, 18.365], [7.676, 8.085, 22.193], [7.354, 2.835, 24.005], [7.351, 9.835, 24.002], [6.298, 9.722, 19.858], [5.304, 4.614, 19.966], [3.838, 9.734, 20.437], [2.427, 1.074, 22.182], [10.159, 6.332, 23.952], [9.05, 2.704, 20.319], [8.789, 2.838, 22.474], [3.544, 9.825, 22.48], [9.098, 9.836, 20.216], [9.168, 1.566, 16.007], [1.133, 9.87, 20.333], [10.203, 4.586, 21.989], [2.432, 8.072, 22.188], [7.676, 4.591, 22.194], [2.428, 4.573, 22.183], [1.226, 2.552, 13.404], [10.161, 2.834, 23.946], [6.207, 8.081, 23.587], [3.544, 2.825, 22.475], [0.667, 2.138, 15.9], [3.508, 9.269, 14.016], [3.073, 1.077, 14.735], [7.772, 9.902, 18.14], [3.104, 6.933, 14.026], [0.727, 6.255, 16.959], [5.092, 10.393, 12.821], [7.334, 4.735, 15.055], [7.04, 0.89, 13.619], [2.222, 2.555, 15.088], [0.923, 6.207, 14.685], [5.024, 7.404, 16.657], [8.004, 3.031, 16.442], [3.883, 8.204, 18.363], [1.032, 6.412, 20.062], [4.587, 4.856, 12.789], [8.045, 8.3, 14.619], [4.56, 8.933, 15.909], [8.047, 10.486, 15.692], [6.041, 6.696, 15.398]]}, "run_times": ["melt and quench of 2 cells with the learned potential PET-MAD, 64 runs (164 atoms): 2,000 to 4,723 s each on 4 vCPUs (AMD EPYC, Intel Xeon).", "r²SCAN relaxation, 128 runs (164 atoms): 108 to 701 s each on 16 vCPUs (AMD EPYC, Intel Xeon).", "HSE06 single point, 4 runs (164 atoms): 412 to 460 s each on 16 vCPUs (AMD EPYC)."]}